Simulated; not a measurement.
{"formula": "PdGeO4", "space_group": "C2/m", "property": "point defect", "of": {"defect": "Cl on O's site", "site": ["O", "4i", 0.1097, 0, 0.3792]}, "method": {"name": "HSE06 supercell at one k-point, with the atoms held where r²SCAN+rVV10 left them after a search in PBEsol, and corrected for its size", "program": "VASP 6.6.1, with our DFT code for the band gap and the permittivities, and pydefect 0.10.1 for the correction"}, "notes": ["Charges from +1 to −1 were calculated, in a supercell of 72 atoms whose images lie 9.9 Å apart. There, at one mean-value k-point, away from Γ, VASP relaxed eleven defect structures with PBEsol, and then, with r²SCAN+rVV10, the best at each charge that the defect held. A relaxation stops, often at its first step in the second functional, once it is predicted to gain under 4 meV more in the first or 8 meV in the second, and that gain is counted. One that runs out of steps may have up to 50 meV left. The size correction (after Kumagai and Oba) uses a static permittivity of 3.7 to 14.9 by axis. Of two sites it is on the one that is lowest at a charge of +1, by 0.12 eV in PBEsol. Its other charges were started only there, and on another site its levels may differ.", "Only the nearest neighbours are listed, so longer bonds may be left out.", "In such a compound of Pd, HSE06's gap may be too wide as well as too narrow, and the levels' depths err with it.", "The remaining notes are on the crystal's structure and ground state.", "In our tests on compounds of Rh, Ir, Pd, Pt or Au with oxygen or a halogen, the gap in r²SCAN+rVV10 was typically 30 to 50% narrower than HSE06's, which may itself be too wide."], "caution": "Some of these results are doubtful; see the notes after them.", "structure": {"cell": {"a": 8.943, "b": 2.937, "c": 5.132, "beta": 101}, "sites": [["Pd", "2a", 0, 0, 0], ["Ge", "2d", 0, 0.5, 0.5], ["O", "4i", 0.1097, 0, 0.3792], ["O", "4i", 0.3891, 0, 0.1441]], "relaxed_in": "r²SCAN+rVV10", "starting_structure": "a calculated one from the Alexandria database"}, "values": {"host_band_gap_eV": 3.11, "stable_charges": [1, 0], "further_charges_may_be_stable": true, "transition_levels": [{"charges": "+1/0", "above_valence_band_eV": 2.17, "below_conduction_band_eV": 0.94}]}, "ground_state": {"method": "r²SCAN+rVV10", "program": "our DFT code", "energy_above_hull_meV_per_atom": 95, "magnetic_order": "none"}, "notes_on_the_results": {"notes": ["VASP then ran HSE06 on three of the defect's structures and on the perfect cell, with the atoms held. Those are the states that were stable in r²SCAN or might become so, and the hybrid hasn't tested any other charge. The valence-band top is the perfect cell's highest level, moved by r²SCAN's step from its k-point to the true top, and the gap of 3.1 eV is HSE06's by our DFT code.", "As the Fermi level rises through the gap, the defect's charge goes from +1 to 0. (+1/0) lies 2.17 eV above the valence-band top and 0.94 eV below the conduction-band bottom. No negative state was found to be stable in the gap (but no starting structure put a second electron into the first one's distortion).", "Counting from the valence-band top, the study from r²SCAN+rVV10's energies, in the same gap, has (+1/0) at 2.17 eV. That study's energy at a charge of 0 isn't plain r²SCAN's, whose self-interaction tends to spread a carrier. The trapped electron's energy is taken from its orbital, as calculated in the same structure without that carrier. Not all of that study's levels are settled.", "At a charge of +1, it has 1 Pd at 2.27 Å, 2 Ge at 2.43 Å and 3 O at 2.68 Å, where O had 2 Ge at 1.93 Å and 1 Pd at 2.01 Å, and lies 0.4 Å off the site. At a charge of 0, with one unpaired electron and 56% of the atoms' spin on one Pd, it has 2 Ge at 2.37 Å, 1 Pd at 2.40 Å and 6 O at 2.66 to 2.85 Å, where O had 2 Ge at 1.93 Å, 1 Pd at 2.01 Å and 3 O at 2.51 to 2.85 Å, and lies 0.4 Å off the site.", "With self-interaction taken out, the study in r²SCAN traps an electron 0.94 eV from the conduction-band bottom, at a charge of 0. Methods can differ by half an eV or more on such a carrier, even on one structure.", "At a charge of −1 the extra electrons spread widely from each of the search's usual starting structures that settled in PBEsol, whose conduction band lies too low. So four distorted starting structures were relaxed again at a k-point where that band lies 0.10 eV higher. None gave a settled structure with those electrons localised in the gap. A DX centre isn't ruled out."], "on_the_method": {"known_error": "Twenty donors' levels were 0.13 eV from measured ones on average, but the eight deeper than 0.1 eV were 0.3 off and the worst 1.2."}}, "run_times": {"this_property": ["Our DFT code, r²SCAN single point, 2 runs (6 atoms): 5 s (128 k-points) and 9 s (648 k-points) on 4 vCPUs (AMD EPYC).", "Our DFT code, r²SCAN single point with band energies, 3 runs (6 atoms, 128 k-points): from 6 s (bands at 45 k-points) to 8 s (bands at 235 k-points) on 4 vCPUs (AMD EPYC), summing to 20 s.", "Our DFT code, HSE06 single point with band energies (6 atoms, 128 k-points, bands at 4 k-points): 43 s on 16 vCPUs (AMD EPYC).", "Our DFT code, r²SCAN single point with band energies (6 atoms, 288 k-points, bands at 4 k-points): 7 s on 4 vCPUs (AMD EPYC).", "Our DFT code, r²SCAN DFPT Γ-point phonons, permittivity and Born charges with their ground state (6 atoms, 240 k-points, further k-points of its own for the field's response): 17 s on 16 vCPUs (AMD EPYC).", "pydefect, finite-size charge corrections, 16 runs: 2 to 3 s each on 4 vCPUs, summing to 42 s.", "Its runs, timed or not, include those on the perfect crystal, and the semilocal search for the defect's structures."]}}